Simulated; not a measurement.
{"formula": "SrMnF4", "space_group": "I4_1/a", "property": "relaxed structure and formation energy", "method": {"name": "r²SCAN+U (U = 1.7 eV on Mn)", "program": "dft", "known_error": "On oxides and halides with a U in our tests, it missed measured formation enthalpies by 0.03 eV per atom and volumes by 1% on average. Its competing phases and elements may have used one too. Put on one zero, their energies agreed within 0.13 meV per atom in nine of ten, but about one magnetic run in fifty ended in another state."}, "notes": ["A learned potential took the relaxation's first steps, and DFT finished it. No distortion of lower symmetry was looked for, except any that an order of spins or orbitals brings, so the crystal may be unstable against one.", "The hull is built from a list of measured and predicted phases of these elements, in the same method. Most of those were relaxed by a learned potential and then loosely by DFT, which in a few left the potential's cell as it was.", "The energies of the metals with a U, and of O₂, F₂ and Cl₂, each have a shift that is fitted to measured formation enthalpies.", "In our tests on fluorides of Cr and Co, the method favoured the metal's higher valence by about 0.2 eV per metal atom, which bears on the energy above the hull.", "The formation energy is relative to fcc Sr (ferromagnetic in r²SCAN, unlike the real metal; the moments lower it by about 8 meV per atom), Mn's fitted energy and F₂'s fitted energy.", "In our tests on five chlorides and bromides, the gap in r²SCAN with a U was up to 1.5 eV too narrow. We have tested no fluoride, whose gap may be several eV too narrow.", "r²SCAN+U can choose the wrong magnetic order, or give one to a crystal that really has none."], "caution": "Some of these results are doubtful; see the notes after them.", "structure": {"origin_choice": 2, "cell": {"a": 5.546, "c": 11.447}, "sites": [["Sr", "4a", 0, 0.25, 0.125], ["Mn", "4b", 0, 0.25, 0.625], ["F", "16f", 0.1912, 0.004, 0.7203]], "relaxed_in": "r²SCAN+U (U = 1.7 eV on Mn)", "before_relaxation": {"source": "a calculated one from the Alexandria database", "space_group": "I4_1/a", "origin_choice": 2, "cell": {"a": 5.628, "c": 11.648}, "sites": [["Sr", "4a", 0, 0.25, 0.125], ["Mn", "4b", 0, 0.25, 0.625], ["F", "16f", 0.1876, 0.0004, 0.7182]]}}, "values": {"formation_energy_eV_per_atom": -3.574, "energy_above_hull_meV_per_atom": 30, "band_gap_eV": 4.68, "gap_is_direct": false, "least_direct_gap_eV": 4.72, "density_g_per_cm3": 4.12, "volume_Å3_per_atom": 14.67, "magnetic_order": "antiferromagnetic", "kind_of_order_is_decided_in_this_method": true, "net_moment_μB_per_formula_unit": 0.0, "dimensions_of_bonding": 3, "is_polar": false, "nearest_neighbours_Å": {"Mn–F": 2.04, "Sr–F": 2.47}, "neighbours": {"Sr": "8 F (4 at 2.47 and 4 at 2.50 Å)", "Mn": "8 F (4 at 2.04 and 4 at 2.82 Å) [MnF₄ tetrahedron, angles 107 to 115°]", "F": "2 Mn at 2.04 and 2.82 Å and 2 Sr at 2.47 and 2.50 Å"}, "shortest_distances_of_other_pairs_Å": {"Sr–Mn": 3.92, "Sr–Sr": 3.99, "Mn–Mn": 3.99}, "lowest_mixture_of_other_formulas": [{"formula": "MnF2", "space_group": "P4_2/mnm", "share_of_atoms": 0.5, "formation_energy_eV_per_atom": -2.953, "structure_is_from": "the Materials Project"}, {"formula": "SrF2", "space_group": "Fm-3m", "share_of_atoms": 0.5, "formation_energy_eV_per_atom": -4.254, "structure_is_from": "the Materials Project"}], "energy_above_that_mixture_meV_per_atom": 30}, "notes_on_the_results": {"notes": ["The lowest orders that were compared lie within 1 meV per magnetic atom of each other, so in this method the crystal would order only below about 10 K, if at all, unless other pairs of spins couple more strongly.", "In a separate calculation of its elastic constants at 0 K, a strain lowered the structure's energy, so it came out mechanically unstable. These values are for it undistorted.", "Another structure of this formula, one built by analogy in space group Cmc2_1, lies 9 meV per atom above the crystal.", "The relaxed crystal is itself among the listed phases, one from Alexandria.", "Occupations of the d shells' natural orbitals, out of 1 for each spin, with U = 1.7 eV on Mn: Mn, majority 1.00 × 2, 0.99 × 3 and minority 0.06, 0.05 × 2, 0.03, 0.02.", "The band gap is indirect, from the zone-boundary point k = (0, 0, 1) to Γ. The least direct gap lies at Γ. Here k is in the reciprocal axes of the conventional cell."]}, "run_times": {"relaxation_and_ground_state": ["The learned potential PET-OMat, first guess at the structure, which DFT may not use (12 atoms): 10 s on 4 vCPUs (Intel Xeon).", "r²SCAN+U single point, 3 runs (12 atoms, 4×4×4 k-mesh, spin-polarised): from 6 s (light settings) to 8 s on 4 vCPUs (AMD EPYC), summing to 21 s.", "r²SCAN+U single point, 6 runs (spin-polarised): from 8 s (24 atoms, 32 k-points, light settings) to 11 s (12 atoms, 245 k-points) on 16 vCPUs (AMD EPYC), summing to 58 s.", "r²SCAN+U relaxation (12 atoms, 4×4×4 k-mesh, spin-polarised, 6 steps): 10 s on 16 vCPUs (AMD EPYC).", "r²SCAN+U single point with band energies, 2 runs (12 atoms, 245 k-points, spin-polarised): 12 s (bands at 6 k-points) and 17 s (bands at 50 k-points) on 16 vCPUs (AMD EPYC).", "Together these used 28 vCPU-minutes."]}}